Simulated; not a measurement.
{"formula": "Cs3MnF5", "space_group": "I4/mcm", "property": "altermagnetism and spin splitting", "method": {"name": "r²SCAN+U (U = 1.7 eV on Mn)", "program": "dft", "known_error": "Its classing of a given order agreed with a second analysis for all 137 antiferromagnets in our tests, so it is as sure as the calculated order and structure."}, "notes": ["These values belong to the calculated collinear order, which may well not be the real one, and another order would have others.", "The remaining notes are on the crystal's structure and ground state.", "In our tests on five chlorides and bromides, the gap in r²SCAN with a U was up to 1.5 eV too narrow. We have tested no fluoride, whose gap may be several eV too narrow.", "r²SCAN+U can choose the wrong magnetic order, or give one to a crystal that really has none."], "caution": "The crystal's structure or ground state is in some doubt; see the notes after the results.", "structure": {"cell": {"a": 7.955, "c": 12.97}, "sites": [["Cs", "4a", 0, 0, 0.25], ["Cs", "8h", 0.1751, 0.6751, 0], ["Mn", "4b", 0, 0.5, 0.25], ["F", "4c", 0, 0, 0], ["F", "16l", 0.1393, 0.6393, 0.343]], "relaxed_in": "r²SCAN+U (U = 1.7 eV on Mn)", "starting_structure": "a calculated one from the Alexandria database"}, "values": {"is_altermagnet": false, "largest_spin_moment_within_a_sphere_μB": 4.02}, "ground_state": {"method": "r²SCAN+U", "program": "dft", "energy_above_hull_meV_per_atom": 63, "magnetic_order": "antiferromagnetic", "kind_of_order_is_decided_in_this_method": false}, "notes_on_the_results": {"notes": ["In the calculated order, spins are opposed in all of the Mn–Mn pairs at 5.62 Å and in all at 6.49 Å. The real crystal's pattern can be another.", "It isn't an altermagnet, since an inversion takes one spin's atoms to the other's, which makes the two spins' bands the same at every k-point. None of the orders that were searched is one.", "The remaining notes are on the crystal's structure and ground state.", "The magnetic order is undecided, since the lowest states are too close to rank with confidence.", "The gap depends on the order: in r²SCAN+U and on the same k-points, another state, with a net moment of 5.0 μB per formula unit, has a gap that is 0.22 eV narrower."]}}